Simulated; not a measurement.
{"formula": "Hf2Pt2GaSb", "space_group": "I-42d", "property": "effective masses", "method": {"name": "r²SCAN without spin–orbit coupling or phonons, as the bare bands' conductivity masses, averaged over each edge's carriers at 300 K", "program": "The DFT code and BoltzTraP2 26.3.1", "known_error": "In our tests against HSE06 with spin–orbit coupling, r²SCAN's mean masses were 8% off for the electrons of 12 semiconductors and 13% off for the holes of nine, which were mostly too light."}, "notes": ["A carrier's mass is the harmonic mean over directions.", "The distance to the next band is the least at one k-point, among the states within 0.1 eV of the edge.", "Spin–orbit coupling on its heavy atoms can change the masses markedly.", "Spin–orbit coupling splits a degenerate valence top, and can make the holes' density-of-states mass lighter.", "The remaining notes are on the crystal's structure and ground state.", "In an intermetallic compound, boride, carbide or silicide of a transition metal, the gap in r²SCAN can be too wide as well as too narrow.", "With spin–orbit coupling a gap in r²SCAN is usually too narrow, so it needn't be nearer the real one than the gap without."], "structure": {"cell": {"a": 6.26, "c": 12.493}, "sites": [["Hf", "8c", 0, 0, 0.2443], ["Pt", "8d", 0.245, 0.25, 0.125], ["Ga", "4a", 0, 0, 0], ["Sb", "4b", 0, 0, 0.5]], "relaxed_in": "r²SCAN", "starting_structure": "a calculated one from the Open Quantum Materials Database"}, "values": {"electron_mass_mₑ": 0.85, "electron_masses_by_direction_mₑ": {"in the ab plane": 0.76, "along c": 1.1}, "electron_density_of_states_mass_mₑ": 0.98, "effective_density_of_conduction_states_at_300_K_per_cm3": 2.4e+19, "conduction_bottom_at": "Γ", "distance_to_the_next_conduction_band_eV": 0.0, "hole_mass_mₑ": 0.74, "hole_masses_by_direction_mₑ": {"in the ab plane": 0.73, "along c": 0.77}, "hole_density_of_states_mass_mₑ": 3.0, "effective_density_of_valence_states_at_300_K_per_cm3": 1.3e+20, "valence_top_at": "Γ", "distance_to_the_next_valence_band_eV": 0.0}, "ground_state": {"method": "r²SCAN", "program": "dft", "energy_above_hull_meV_per_atom": 0, "magnetic_order": "none"}, "notes_on_the_results": {"notes": ["Two bands meet at the valence top."]}, "run_times": {"this_property": ["r²SCAN single point with band energies, 2 runs (12 atoms, 36 k-points): 12 s (bands at 1 k-point) and 21 s (bands at 27 k-points) on 4 vCPUs (AMD EPYC).", "r²SCAN single point with band energies, 5 runs (12 atoms, 36 k-points): from 26 s (bands at 147 k-points) to 50 s (bands at 320 k-points) on 16 vCPUs (AMD EPYC), summing to 3.0 min.", "BoltzTraP2, band interpolation and Boltzmann transport (12 atoms, 7 bands, 645 irreducible k-points): 9 s on 4 vCPUs (AMD EPYC).", "Together these used 52 vCPU-minutes."]}}